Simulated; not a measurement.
{"formula": "AgMn(PO4)2", "space_group": "C2/m", "property": "orbital make-up of the electronic states", "method": {"name": "r²SCAN+U (U = 1.7 eV on Mn), with Löwdin's projections of the states", "program": "our DFT code", "known_error": "In our tests on eleven compounds of Cr to Ni, VASP's U, which acts on other orbitals than our DFT code's, gave the d states 1 to 9 points more of the valence edge, in one made the lowest empty state another band's, and moved the d states' centre up by up to 0.4 eV and the anion's p down by up to 0.6 in the five where those were compared, while another choice of orbitals often changes a share by 10 to 60% of itself."}, "notes": ["Our DFT code projects the states on free atoms' orbitals, made orthogonal by Löwdin's method, and our own script averages over energy, so counts and shares are approximate.", "A shell's centre is the mean energy of the middle 80% of its filled states, over all its element's atoms, and its marks are the means around their 10% and 90% points. Its count includes its share of the bonds, so a formally empty shell has one too.", "What a shell has below the lowest energy that is counted, as in the 2s bands of N, O and F, is left out, so its count can be short.", "Energies are from the valence-band top, and states are counted down to −12 eV. A shell may have gaps between its marks, so its centre is a mean and needn't be a level. Weight in a distant band can pull a mark far out, and the centre too.", "The U lowers the filled states of the shell that it acts on and raises the empty ones, so these figures depend on its size.", "The shares of the highest filled and the lowest empty state are means over any states that are degenerate with them. Those within 0.3 eV can differ, since a flatter band nearby can outweigh that state.", "The rest of the states lies in shells that aren't named, such as most elements' outer s, or in no orbital, as between the atoms. Most metals' empty p shells aren't projected on, so their neighbours' counts and shares take in part of that weight.", "The remaining notes are on the crystal's structure and ground state.", "r²SCAN+U can choose the wrong magnetic order, or give one to a crystal that really has none."], "caution": "The crystal's structure or ground state is in some doubt; see the notes after the results.", "values": {"filled_shells": {"Ag 4d": {"electrons_per_atom": 9.4, "centre_eV": -2.63, "lower_mark_eV": -4.8, "upper_mark_eV": -0.9}, "Mn 3d": {"electrons_per_atom": 4.8, "centre_eV": -4.71, "lower_mark_eV": -7.2, "upper_mark_eV": -1.8}, "P 3p": {"electrons_per_atom": 1.0, "centre_eV": -5.59, "lower_mark_eV": -7.2, "upper_mark_eV": -2.6}, "O 2p": {"electrons_per_atom": 5.0, "centre_eV": -3.46, "lower_mark_eV": -7.2, "upper_mark_eV": -0.9}}, "shares_within_0.3_eV_of_the_valence_band_top_percent": {"O 2p": 76, "Ag 4d": 18, "Mn 3d": 2, "P 3p": 1, "the rest": 3}, "shares_within_0.3_eV_of_the_conduction_band_bottom_percent": {"Ag 4d": 49, "O 2p": 37, "Mn 3d": 3, "P 3p": 2, "the rest": 9}, "shares_of_the_highest_filled_state_percent": {"O 2p": 68, "Ag 4d": 28, "P 3p": 1, "the rest": 3}, "shares_of_the_lowest_empty_state_percent": {"Ag 4d": 51, "O 2p": 29, "Mn 3d": 6, "P 3p": 3, "the rest": 12}}, "structure": {"cell": {"a": 7.857, "b": 5.169, "c": 6.829, "beta": 93.26}, "sites": [["Ag", "2a", 0, 0, 0], ["Mn", "2c", 0, 0, 0.5], ["P", "4i", 0.3451, 0, 0.2826], ["O", "4i", 0.2299, 0, 0.4546], ["O", "4i", 0.2585, 0, 0.0793], ["O", "8j", 0.0374, 0.2556, 0.7007]], "relaxed_in": "r²SCAN+U (U = 1.7 eV on Mn)", "starting_structure": "a calculated one, made by putting other elements into a structure from the Materials Project or the Crystallography Open Database and relaxing it with the learned potential PET-OMat"}, "ground_state": {"method": "r²SCAN+U", "program": "our DFT code", "energy_above_hull_meV_per_atom": 16, "magnetic_order": "antiferromagnetic"}, "notes_on_the_results": {"notes": ["The remaining notes are on the crystal's structure and ground state.", "The electrons with a U may settle in several states, and this is the lowest that a search found in this cell.", "The crystal has moments on Ag, which has no U, and in our tests on such compounds the gap in r²SCAN+U was typically a third of HSE06's."]}, "run_times": {"this_property": ["Our DFT code, r²SCAN+U single point with density of states (24 atoms, 120 k-points, 616-point k-mesh for the density of states, spin-polarised): 67 s on 16 vCPUs (AMD EPYC)."]}}